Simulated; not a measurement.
{"formula": "Ga2Ti7O6", "space_group": "C2/m", "property": "dilute substitutional solute", "of": {"solute": "Co"}, "method": {"name": "r²SCAN supercell, relaxed in a fixed cell and corrected for its strain", "program": "dft", "known_error": "In pure non-magnetic metals, plain r²SCAN missed 22 measured heats of solution by 0.13 eV on average and up to 0.5, 32 changes of volume by 0.6 Å³ and up to 3.8, with transition metals' the worst, and 18 bindings with a vacancy by 0.07 eV and up to 0.2, and all three heats at saturation were 0.3 to 0.7 eV too high; no compound was checked."}, "notes": ["One atom of Co took the place of one of Ga or Ti or O in a supercell of 60 atoms that repeats every 9.3 Å, and the atoms were relaxed in the fixed cell. Each of eight unlike sites was calculated.", "An element's sites are numbered in the order in which the structure lists them."], "values": {"replaces": "Ga", "heat_of_solution_from_its_element_eV": 0.4, "chemical_potential_of_the_replaced_atom_for_that_heat_from_its_element_eV": -0.45, "heat_of_solution_at_saturation_eV": 0.82, "change_of_volume_Å3_per_solute_atom": -2.0, "solute_moment_μB": 1.7}, "structure": {"cell": {"a": 17.243, "b": 2.964, "c": 7.213, "beta": 105.86}, "sites": [["Ga", "4i", 0.0619, 0, 0.6874], ["Ti", "2a", 0, 0, 0], ["Ti", "4i", 0.2101, 0, 0.6541], ["Ti", "4i", 0.3385, 0, 0.0394], ["Ti", "4i", 0.4259, 0, 0.6194], ["O", "4i", 0.2343, 0, 0.1475], ["O", "4i", 0.3108, 0, 0.5414], ["O", "4i", 0.4193, 0, 0.8831]], "relaxed_in": "r²SCAN", "starting_structure": "a calculated one from the Open Quantum Materials Database"}, "ground_state": {"method": "r²SCAN", "program": "dft", "energy_above_hull_meV_per_atom": 0, "magnetic_order": "none"}, "notes_on_the_results": {"notes": ["Its heat of solution on Ga is 0.40 eV, counted from ferromagnetic fcc Co (space group Fm-3m, lower in r²SCAN than its usual form). That is for the growth of the host that favours the solute most, with a chemical potential, counted from the element at 0 K, of −0.45 eV for Ga, in equilibrium with solid TiO from the Materials Project and solid Ti₃Ga₂O from Alexandria. The heat would be 1.41 eV on Ti4, 2.05 eV on Ti1, 2.07 eV on Ti3, 2.11 eV on Ti2, 2.85 eV on O3, 3.36 eV on O2 and 3.56 eV on O1, in the growth that favours each. So those differences needn't be site preferences. The Co prefers the site of Ga to that of Ti4 by 1.37 eV where the host is grown poorest in Ga or O, and the site of Ga to that of Ti4 by 0.74 eV where it is poorest in Ti. At saturation the heat on Ga is 0.82 eV, with chemical potentials, counted from the elements at 0 K, of −0.43 eV for Co and −0.45 eV for Ga, in equilibrium with solid TiO from the Materials Project, solid Co₂TiGa from the Materials Project and solid Ti₃Ga₂O from Alexandria. That heat depends on how stable solid Ti₃Ga₂O really is, for which only a predicted structure was used. The higher the heat at saturation, the less dissolves. r²SCAN puts the magnetic metal Co too low in energy beside many of its compounds, so a heat that is counted from it may be some tenths of an eV too high, above all where the solute loses its moment.", "With the Co on Ga, relaxing moves the nearest atoms: 8 Ti by between 0.04 Å inwards and 0.09 Å outwards; 3 Ga by 0.06 Å inwards. The Co ends 0.13 Å off the site, and as nearest neighbours has 8 Ti at 2.56 to 2.96 Å and 3 Ga at 2.85 to 2.90 Å. By the cell's stress and the host's bulk modulus, each atom of Co would shrink the crystal by 2.0 Å³, or 17% of a mean atom's volume. The Co has a moment of 1.69 μB. A real solute's may fluctuate or be screened, which this calculation can't show, and its size and heat depend on it. The cell has a net moment of 2.76 μB, along the solute's. The host's largest moments, up to 0.15 μB, are on 2 Ti at 2.7 Å and 2 Ti at 4.0 Å from the solute's site.", "On Ti4 the Co would change the volume by −3.2 Å³, has a moment of 1.51 μB, and has 2 O at 1.96 to 2.15 Å. On Ti1 it would change the volume by −0.4 Å³, has a moment of 1.94 μB, and has 4 O at 2.13 Å. On Ti3 it would change the volume by +2.7 Å³, ends 0.76 Å off the site, has a moment of 1.46 μB, and has 1 O at 1.97 Å and 2 Ga at 2.29 Å. On Ti2 it would change the volume by −0.2 Å³, has a moment of 2.02 μB, and has 5 O at 2.10 to 2.21 Å and 1 Ga at 2.52 Å. On O3 it would change the volume by +7.1 Å³, ends 1.05 Å off the site, has next to no moment, and has 1 O at 1.96 Å and 3 Ti at 2.07 to 2.33 Å.", "No site between the atoms was calculated. Each cell was relaxed again after the Co had been pushed 0.3 Å off its place, so that no symmetry could hold it. That gained no more than 0.02 eV. A lower form may still have been missed. Zero-point motion and the entropy of vibrations are left out."]}, "run_times": {"this_property": ["Choice of a supercell: 2 s on 16 vCPUs (AMD EPYC).", "r²SCAN single point (15 atoms, 840 k-points): 53 s on 16 vCPUs (AMD EPYC).", "r²SCAN single point, 18 runs: from 45 s (60 atoms, 3×3×3 k-mesh, spin-polarised) to 12 min (60 atoms, 210 k-points, spin-polarised) on 16 vCPUs, summing to 86 min.", "r²SCAN relaxation in a fixed cell, 34 runs (60 atoms, 3×3×3 k-mesh): from 29 s (4 steps) to 9.7 min (spin-polarised, 17 steps) on 16 vCPUs (AMD EPYC), summing to 95 min.", "Together these used 49 vCPU-hours.", "Its runs, timed or not, include those on the perfect crystal, but not any shared ones behind its elements' energies and its competing phases."]}}